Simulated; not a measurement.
{"formula": "Ba6Sr3In", "space_group": "P2_1/m", "property": "Bader charges", "method": {"name": "r²SCAN, with Bader's analysis of the density", "program": "our DFT code", "known_error": "In our tests on over 100 crystals, our DFT code's and VASP's mean charges of an element differed by 0.01 e in the median, and by about 0.3 e at most, in perchlorates, where our DFT code's match a calculation with all the electrons."}, "notes": ["Sites are numbered by element in the order of the structure's list, and are given only where an element's atoms differ by 0.05 e or more.", "A Bader charge is not an oxidation state: in a salt it's usually smaller, and in an alloy it also counts how the atoms share the space.", "Our own script averages the atoms' charges, and gives any maximum of the density on a bond between two like atoms of a non-metal or metalloid to those atoms.", "Electrons between the atoms, as in an electride, count as an atom's unless the density has a maximum there."], "caution": "Some of these results are doubtful; see the notes after them.", "values": {"mean_charges_e": {"Ba": 0.47, "Sr": null, "In": -1.98}, "charges_of_unlike_sites_e": {"Ba1": 0.27, "Ba2": 0.64, "Ba3": 0.8, "Ba4": 0.4, "Ba5": 0.18, "Ba6": 0.52}, "mean_basin_volumes_Å3": {"Ba": 53.9, "Sr": 62.2, "In": 63.1}, "electrons_outside_the_atoms_per_formula_unit": null}, "structure": {"cell": {"a": 13.713, "b": 4.465, "c": 20.483, "beta": 110.33}, "sites": [["Ba", "2e", 0.0523, 0.25, 0.4245], ["Ba", "2e", 0.2665, 0.25, -0.0007], ["Ba", "2e", 0.4184, 0.25, 0.2851], ["Ba", "2e", 0.4604, 0.25, 0.8703], ["Ba", "2e", 0.6508, 0.25, 0.5151], ["Ba", "2e", 1.0539, 0.25, 0.0956], ["Sr", "2e", -0.141, 0.25, 0.7243], ["Sr", "2e", 0.2605, 0.25, 0.6468], ["Sr", "2e", 0.8433, 0.25, 0.2102], ["In", "2e", 0.7222, 0.25, 0.8556]], "relaxed_in": "r²SCAN", "starting_structure": "a calculated one from the Alexandria database"}, "ground_state": {"method": "r²SCAN", "program": "our DFT code", "energy_above_hull_meV_per_atom": 41, "magnetic_order": "antiferromagnetic"}, "notes_on_the_results": {"notes": ["The density has maxima away from the nuclei, whose 0.64 electrons per formula unit belong to no atom.", "Some are so faint that a small change of the density could remove them. Sr has −0.07 e with them and about −0.20 without, so its charge is not settled.", "The basins leave out 2% of the cell, where the density is under 0.001 electrons per bohr³ or belongs to no atom.", "The remaining notes are on the crystal's structure and ground state.", "The crystal's relaxation moved far from the starting structure.", "DFT often gives a metal weak moments that the real one lacks, so this one's may not be real."]}, "run_times": {"this_property": ["Our DFT code, r²SCAN single point with Bader charges, with its SCF unconverged (40 atoms, 42 k-points, spin-polarised): 40 min on 16 vCPUs (Intel Xeon).", "Our DFT code, r²SCAN single point with Bader charges (40 atoms, 42 k-points, spin-polarised): 63 min on 32 vCPUs (Intel Xeon).", "Together these used 44 vCPU-hours."]}}